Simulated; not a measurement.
{"formula": "TaON", "space_group": "C2/m", "property": "Seebeck coefficient against doping and temperature", "of": {"carriers": "holes"}, "method": {"name": "Boltzmann equation at a constant relaxation time, on HSE06's bands with spin–orbit coupling, as our own script fitted them to its levels and r²SCAN's", "program": "The DFT code and BoltzTraP2 26.3.1"}, "notes": ["BoltzTraP2 interpolated the bands from 334 k-points that symmetry leaves distinct, and misses further points near the edges by about 1 meV.", "Each mass is that of one parabolic band with as many holes and the same conductivity or Seebeck coefficient.", "The values without an axis are for grains of all orientations side by side. In so low a symmetry the axes are the conductivity's principal ones, which are found anew at each doping and temperature.", "While one sign of carrier conducts, the coefficient depends on how the relaxation time changes with energy, and not on its length. The second set of values has scattering in proportion to the density of states, which in doped crystals missed measurements by more, nearly always falling short, and sometimes had the wrong sign.", "Doping only moves the Fermi level in the static crystal's bands, which is crude at 10²¹ per cm³. Phonon drag and polarons are left out, and whether the crystal can be so doped or so heated isn't calculated.", "The remaining notes are on the crystal's structure and ground state.", "A real form can lie above another if it is made at high pressure or temperature. DFT can also misrank two forms, as r²SCAN puts rutile above anatase, and hcp Co above bcc.", "The gap in r²SCAN is typically 20 to 30% too narrow, by our tests."], "caution": "Some of these results are doubtful; see the notes after them.", "values": {"net_doping_per_cm3": [1e+18, 1e+19, 1e+20, 1e+21], "seebeck_coefficient_microvolt_per_K": {"300 K": [715, 517, 321, 132], "600 K": [773, 575, 376, 178], "900 K": [801, 602, 404, 204]}, "seebeck_coefficient_with_scattering_by_density_of_states_microvolt_per_K": {"300 K": [630, 433, 246, 105], "600 K": [740, 542, 345, 159], "900 K": [784, 586, 388, 194]}, "seebeck_coefficient_by_axis_microvolt_per_K": {"best conducting": {"300 K": [716, 518, 321, 128], "600 K": [768, 570, 371, 172], "900 K": [793, 594, 396, 195]}, "second": {"300 K": [706, 508, 312, 128], "600 K": [771, 572, 374, 177], "900 K": [802, 604, 406, 207]}, "third": {"300 K": [734, 536, 342, 158], "600 K": [798, 600, 402, 203], "900 K": [828, 630, 432, 232]}}, "conductivity_over_relaxation_time_1e18_per_ohm_m_s": {"300 K": [0.012, 0.12, 1.1, 10], "600 K": [0.0086, 0.086, 0.85, 7.7], "900 K": [0.0068, 0.068, 0.67, 6.2]}, "conductivity_over_relaxation_time_by_axis_1e18_per_ohm_m_s": {"best conducting": {"300 K": [0.021, 0.2, 2.0, 18], "600 K": [0.015, 0.15, 1.5, 13], "900 K": [0.011, 0.11, 1.1, 10]}, "second": {"300 K": [0.01, 0.1, 1.0, 8.5], "600 K": [0.0074, 0.074, 0.73, 6.6], "900 K": [0.0058, 0.058, 0.58, 5.3]}, "third": {"300 K": [0.0038, 0.038, 0.37, 3.6], "600 K": [0.0034, 0.034, 0.34, 3.3], "900 K": [0.003, 0.03, 0.3, 2.9]}}, "fermi_level_below_the_valence_band_top_eV": {"300 K": [-0.15, -0.09, -0.03, 0.05], "600 K": [-0.36, -0.24, -0.12, 0.01], "900 K": [-0.58, -0.4, -0.22, -0.03]}, "conductivity_mass_in_electron_masses": {"300 K": [2.4, 2.4, 2.5, 2.8], "600 K": [3.3, 3.3, 3.3, 3.6], "900 K": [4.2, 4.2, 4.2, 4.5]}, "seebeck_mass_in_electron_masses": {"300 K": [5.6, 5.6, 5.6, 5.1], "600 K": [4.4, 4.4, 4.3, 3.9], "900 K": [3.6, 3.6, 3.6, 3.3]}, "highest_power_factor_over_relaxation_time_1e10_W_per_m_K2_s": {"300 K": 19, "600 K": 25, "900 K": 26}, "doping_at_that_power_factor_per_cm3": {"300 K": 6e+20, "600 K": 9e+20, "900 K": 1e+21}, "seebeck_coefficient_at_that_power_factor_microvolt_per_K": {"300 K": 175, "600 K": 191, "900 K": 204}, "gap_of_these_bands_eV": 3.4}, "structure": {"cell": {"a": 13.063, "b": 3.857, "c": 6.722, "beta": 107.68}, "sites": [["Ta", "4i", 0.1023, 0, 0.2078], ["Ta", "4i", 0.1885, 0, 0.8049], ["O", "4i", 0.1403, 0, 0.5065], ["O", "4i", 0.3649, 0, 0.7892], ["N", "4i", 0.0543, 0, 0.863], ["N", "4i", 0.2586, 0, 0.1476]], "relaxed_in": "r²SCAN", "starting_structure": "a measured one from the Crystallography Open Database"}, "ground_state": {"method": "r²SCAN", "program": "dft", "energy_above_hull_meV_per_atom": 42, "magnetic_order": "none"}, "notes_on_the_results": {"notes": ["The bands are r²SCAN's, corrected by a fit to HSE06's own levels at 44 k-points. Near the edges the fit misses a point that is left out of it by about 4 meV, on average.", "The bands have a gap of 3.40 eV, against a gap of 2.65 eV in r²SCAN with spin–orbit coupling.", "Within 0.3 eV of their top, the valence bands have maxima at a point near k = (0, 0.33, 0) (2 valleys), at the zone-boundary point k = (1, 0, 0) (one valley, 0.14 eV lower) and at the zone-boundary point k = (1, 0, 0) (one valley, 0.26 eV lower). Here k is in the reciprocal axes of the conventional cell. Valleys with a barrier of under 15 meV between them count as one.", "The highest power factor is sought among the dopings of 10¹⁷ to 10²¹ per cm³ that give the coefficient the carriers' own sign, and leave the Fermi level within 0.5 eV of the gap. At 900 K it is still rising at one of those limits.", "The remaining notes are on the crystal's structure and ground state.", "The crystal lies 42 meV per atom above another structure of this formula, a measured one (COD 1525454) in space group P2_1/c."], "on_the_method": {"known_error": "In our only tests with gaps over 1 eV in r²SCAN, on three oxides and TiCoSb, whose gaps reach 2.2 eV, it fell short of all 14 measured coefficients, typically by a third."}}, "run_times": {"this_property": ["r²SCAN+SOC single point with band energies, 7 runs (12 atoms, 72 k-points): from 8 s (bands at 4 k-points) to 22 s (bands at 100 k-points) on 16 vCPUs (AMD EPYC), summing to 1.8 min.", "Gaussian-process model of a hybrid's correction to the bands, 3 runs: 1 to 2 s each on 4 vCPUs (Intel Xeon), summing to 5 s.", "HSE06+SOC single point with band energies, 2 runs (12 atoms, 30 k-points, light settings): 57 s (bands at 14 k-points) and 70 s (bands at 18 k-points) on 16 vCPUs (AMD EPYC).", "BoltzTraP2, band interpolation and Boltzmann transport (12 atoms, 9 bands, 334 irreducible k-points): 4 s on 4 vCPUs (Intel Xeon).", "BoltzTraP2, band interpolation and search for valleys (12 atoms, 9 bands, 334 irreducible k-points): 2 s on 4 vCPUs (Intel Xeon).", "Together these used 63 vCPU-minutes."]}}